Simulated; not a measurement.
{"film": "amorphous Ga₂O₃", "defect": "one added H", "method": "Plane-wave PAW DFT in VASP 6.6.1, with the potentials In_d, Ga_d_GW, Zn, O and H, at 450 eV, in a periodic amorphous cell of about 72 metal atoms, made self-consistent at the one k-point (¼, ¼, ¼). Each run begins with a rough one in PBEsol, which in a charged cell gives a BRMIX warning, as it starts from neutral atoms. Every run is a single point at a structure that r²SCAN relaxed in our DFT code, in a cell that a learned potential had quenched. A defect's structure is a minimum from a search about one site. It needn't be the lowest there, nor its charge the stable one. The cell has one defect for about 100 O, and a uniform background cancels any charge. Its O are matched to the perfect film's by the least movement, which also names any vacant site, and a distance from the defect is from the nearest of that site and its H. r²SCAN and LAK are meta-GGAs, and HSE06 is a screened hybrid. A shift is a core electron's binding energy, as XPS sees it, less its element's mean in the perfect cell. An initial-state shift has no hole, and is that of the depth of r²SCAN's 1s level, for the metals too. A shift with the hole comes from the cost in total energy of taking an electron from one atom's O 1s, In 3d, Ga 2p or Zn 2p shell and out of the cell, while the valence electrons relax, without spin, and the atoms and the other core electrons are held. That cost less the 1s level's depth is set against its mean over eight O, or two atoms of that metal, drawn at random from the perfect cell, and the difference is added to the initial-state shift. A defect's cell is aligned with the perfect one on the levels of the half of the atoms that lie furthest from the defect. The atoms described are any hydroxyl's O, the nearest metal to any H on metal and, where electrons are trapped, the nearby metal or pair of metals whose spheres gain most s electrons in r²SCAN. Beside an H, those must also match the metals that hold the electrons in our DFT code. If that leaves no O or no metal, the most changed one is added, which is that within 4 Å whose 1s level the defect moves most, up or down. In, Ga and Zn count as bonded to O within 2.65, 2.35 and 2.5 Å, and to H within 2.45, 2.2 and 2.25, and H to O within 1.3.", "film's_making": "The film is modelled by 8 cubic, periodic and stoichiometric cells of 180 atoms, with no surface and no hydrogen of their own. A learned potential cooled each from a melt, at 10 K/ps from 1,900 to 700 K, at no pressure. r²SCAN relaxed the cells to zero pressure, though a cube keeps a shear stress of about 1 GPa, and aged them: it put a vacancy (neutral, and +2) or a proton at each O, or a hydride beside each metal atom, relaxed, undid that and relaxed again, and kept any form that was over 0.04 eV lower with no O–O or metal–metal bond. A wider search can still find lower ones. A sputtered or ALD film isn't made so, and its structure may differ.", "known_errors": "An initial-state shift can have the wrong sign beside a defect: in our first 450 or so defects, r²SCAN's hole added 0.4 to 1.0 eV at a hydroxyl, and took 0.3 to 1.0 eV from a metal with trapped electrons, 0.2 ± 0.1 from a hydride's metal and 0.1 ± 0.2 from an O beside a vacancy. Beside a charged defect that was alone, with no free carriers, the shifts would be roughly 0.2 eV higher for each positive charge and lower for each negative one, which can be 100% of them, and that isn't added. The few drawn atoms leave the zero of the shifts with a hole unsure by about 0.04 eV, or 8% of a shift of 0.5 eV. In five defects' cells, a cutoff of 600 eV or four k-points moved r²SCAN's shifts by at most 0.01 eV, or 2% of their mean size. Between gases, such shifts were within about 5% of those of PySCF with all electrons, though each metal had only two or three gases. No larger cell was tried, and no second code has repeated a film.", "lab_check": "Against hydroxyls' measured O 1s shifts in eight crystalline hydroxides and oxyhydroxides, r²SCAN's were 14% (0.16 eV) off on average, mostly too small, which passes our bar of 25%. LAK's and HSE06's were 12% off. In amorphous InGaZnO₄, ZnGa₂O₄ and ZnAl₂O₄, seven separations of O 1s from a metal's line, less the same in that metal's own oxide, were 92% (0.23 eV) off in r²SCAN, which misses that bar, though the sources themselves scatter by 0.1 to 0.3 eV. The shifts of metal–metal bonds in GaSe and InSe had the right sign and were 33% too small, but are too few for a test. No shift at a vacancy or a hydride was checked.", "series": "XPS shifts: added H atoms in amorphous Ga₂O₃", "cell": {"name": "cell 3, site 165", "atoms_with_no_defect": "Ga72 O108", "side_Å": 12.74, "film's_density_g/cm³": 5.26}, "charge": "−1", "hydrogen_is": "a hydroxyl", "atoms_within_4_Å_of_the_defect_or_described_below,_by_their_numbers_in_this_cell,_xyz_in_Å": "H 180: 0.00 0.00 0.00; O 168: -0.12 -0.04 0.96; O 178: -0.01 -0.89 -1.79; Ga 25: 0.58 1.40 2.06; Ga 50: 0.57 -2.47 -0.62; Ga 68: -1.78 -1.71 1.29; O 73: 2.44 0.89 -1.25; O 165: -1.35 -2.59 -0.24; Ga 4: -2.30 1.54 1.02; O 133: -0.73 2.55 1.33; O 77: -2.81 -0.19 1.15; Ga 49: 1.60 -0.40 -2.58; O 79: 2.34 -1.76 -1.35; O 124: -2.25 2.26 -0.70; Ga 24: 2.19 2.45 -0.25; O 126: 2.31 1.81 1.49; Ga 30: -1.31 -1.25 -3.02; Ga 2: 1.60 -2.84 1.54; Ga 64: 3.54 -0.54 -0.69; O 160: 0.19 0.57 3.60; O 171: -0.85 -2.40 2.68; O 176: 0.84 3.51 -0.90; O 91: -2.66 -0.05 -2.61; Ga 40: -2.36 1.73 -2.46; Ga 43: -0.98 3.70 -0.57; Ga 62: 0.07 -1.24 3.78; O 131: -0.77 2.14 -3.28", "about_this_form": ["Its H is bonded as at charge +1, and metals nearby trap the two further electrons. Except in Ga-rich films with no In, such forms nearly always lie over their site's form at +1 in HSE06, even with the Fermi level at the conduction edge.", "The film doesn't go back once this defect is undone, so its changes include a lasting rearrangement."], "atoms": [{"line": "O 1s of atom 168", "is": "a hydroxyl's O", "neighbours_(and_how_many_O_each_metal_has)": "Ga at 1.94 Å (5 O); H at 0.971 Å", "from_the_defect_Å": 0.97, "in_the_perfect_film": "Ga at 1.83 Å (4 O), Ga at 1.87 Å (5 O), Ga at 2.19 Å (5 O)", "moved_from_there_Å": 1.77, "initial-state_shift_in_r²SCAN_eV": 0.0, "of_which_the_change_from_the_perfect_film_eV": 0.63, "shift_with_the_hole_eV": {"r²SCAN": 0.38, "LAK": 0.52, "HSE06": 0.37}}, {"line": "Ga 2p of atom 2", "is": "a metal with a share of the trapped electrons", "neighbours": "O at 1.89, 1.95 and 1.96 Å; nearest metal Ga at 2.42 Å", "from_the_defect_Å": 3.6, "in_the_perfect_film": "O at 1.82, 1.83, 1.88 and 1.90 Å; nearest metal Ga at 2.98 Å", "moved_from_there_Å": 0.23, "s_electrons_gained_in_r²SCAN": 0.11, "initial-state_shift_in_r²SCAN_eV": -0.45, "of_which_the_change_from_the_perfect_film_eV": -0.12, "shift_with_the_hole_eV": {"r²SCAN": -0.85, "LAK": -0.88, "HSE06": -0.91}}, {"line": "Ga 2p of atom 50", "is": "a metal with a share of the trapped electrons", "neighbours": "O at 1.95, 1.95, 2.04 and 2.05 Å; nearest metal Ga at 2.42 Å", "from_the_defect_Å": 2.61, "in_the_perfect_film": "O at 1.87, 1.88, 1.91, 1.94 and 1.96 Å; nearest metal Ga at 2.90 Å", "moved_from_there_Å": 0.35, "s_electrons_gained_in_r²SCAN": 0.1, "initial-state_shift_in_r²SCAN_eV": -0.33, "of_which_the_change_from_the_perfect_film_eV": 0.22, "shift_with_the_hole_eV": {"r²SCAN": -0.72, "LAK": -0.73, "HSE06": -0.78}}], "other_atoms_within_4_Å": {"columns": "the atom (and its neighbours), its distance from the defect in Å, its initial-state shift in r²SCAN, and the change in that from the perfect film, in eV", "rows": ["O 178 (Ga3) 2.00 -0.02 -0.01", "Ga 25 (5 O, was 4 O) 2.56 -0.14 -0.07", "Ga 68 (4 O, was 5 O) 2.78 -0.38 0.09", "O 73 (Ga3) 2.88 0.21 -0.19", "O 165 (Ga3) 2.93 -0.35 0.11", "Ga 4 (4 O) 2.95 0.37 0.26", "O 133 (Ga4, was Ga3) 2.97 0.29 0.26", "O 77 (Ga3) 3.04 0.08 -0.03", "Ga 49 (5 O) 3.06 0.01 -0.12", "O 79 (Ga4) 3.22 -0.56 -0.16", "O 124 (Ga3) 3.26 0.41 0.32", "Ga 24 (4 O) 3.29 0.58 -0.08", "O 126 (Ga3) 3.29 0.70 -0.20", "Ga 30 (4 O) 3.52 -0.03 0.08", "Ga 64 (4 O) 3.64 0.14 -0.14", "O 160 (Ga3, was Ga2) 3.66 -0.53 0.00", "O 171 (Ga3) 3.70 -0.25 0.12", "O 176 (Ga3) 3.72 0.18 0.12", "O 91 (Ga3) 3.73 0.33 0.10", "Ga 40 (4 O) 3.82 -0.20 0.13", "Ga 43 (5 O) 3.87 0.10 0.07", "Ga 62 (4 O) 3.97 -0.07 0.03", "O 131 (Ga3) 3.99 -0.39 0.06"]}, "initial-state_shifts_in_r²SCAN_of_the_cell's_107_O_other_than_a_hydroxyl's": {"mean_change_from_the_perfect_film_of_the_13_within_4_Å_eV": 0.04, "greatest_eV": {"here": 0.7, "at_the_same_sites_in_the_perfect_film": 0.91}, "number_over_+0.8_eV": {"here": 0, "at_the_same_sites_in_the_perfect_film": 1}}, "rough_addition_to_the_shifts_beside_the_defect_if_it_were_alone,_with_no_background_or_free_carriers,_as_a_point_charge_in_the_film's_calculated_static_permittivity_eV": -0.24, "mean_seconds_for_one_hole_on_16_vCPUs,_with_the_last_two_starting_from_r²SCAN's_orbitals": {"the start in PBEsol": 324, "r²SCAN": 412, "LAK": 411, "HSE06": 3036}, "run_times": ["r²SCAN ground state, with core levels and field gradients, in VASP, 2 runs (180 to 181 atoms): 411 to 475 s each on 16 vCPUs (AMD EPYC, Intel Xeon).", "single points with a core hole in r²SCAN, then LAK, then HSE06, in VASP, 3 runs (181 atoms): 3,452 to 5,081 s each on 16 vCPUs (AMD EPYC, Intel Xeon).", "LAK ground state, with core levels and field gradients, in VASP (181 atoms): 736 s on 16 vCPUs (AMD EPYC).", "HSE06 ground state, with core levels and field gradients, in VASP (181 atoms): 3,858 s on 16 vCPUs (AMD EPYC)."]}